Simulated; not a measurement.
{"formula": "BaAg3Bi2", "space_group": "C2/m", "property": "Bader charges", "method": {"name": "r²SCAN+rVV10, with Bader's analysis of the density", "program": "our DFT code", "known_error": "In our tests on over 100 crystals, our DFT code's and VASP's mean charges of an element differed by 0.01 e in the median, and by about 0.3 e at most, in perchlorates, where our DFT code's match a calculation with all the electrons."}, "notes": ["A Bader charge is not an oxidation state: in a salt it's usually smaller, and in an alloy it also counts how the atoms share the space.", "Our own script averages the atoms' charges, and gives any maximum of the density on a bond between two like atoms of a non-metal or metalloid to those atoms.", "Electrons between the atoms, as in an electride, count as an atom's unless the density has a maximum there.", "The values leave out spin–orbit coupling."], "structure": {"cell": {"a": 17.987, "b": 4.713, "c": 8.503, "beta": 115.06}, "sites": [["Ba", "4i", 0.1412, 0, 0.0675], ["Ag", "4i", 0.0451, 0, 0.402], ["Ag", "4i", 0.3024, 0, 0.5278], ["Ag", "4i", 0.4126, 0, 0.3649], ["Bi", "4i", 0.1987, 0, 0.7103], ["Bi", "4i", 0.4764, 0, 0.8006]], "relaxed_in": "r²SCAN+rVV10", "starting_structure": "a calculated one from the Alexandria database"}, "values": {"mean_charges_e": {"Ba": 1.28, "Ag": -0.09, "Bi": -0.5}, "mean_basin_volumes_Å3": {"Ba": 29.5, "Ag": 21.4, "Bi": 34.8}}, "ground_state": {"method": "r²SCAN+rVV10", "program": "our DFT code", "energy_above_hull_meV_per_atom": 66, "magnetic_order": "none"}, "run_times": {"this_property": ["Our DFT code, r²SCAN+rVV10 single point with Bader charges (12 atoms, 288 k-points): 20 s on 16 vCPUs (AMD EPYC)."]}}